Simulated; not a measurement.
{"formula": "LiBa4Mo2N7", "space_group": "P2/c", "property": "band gap", "method": {"name": "HSE06, without phonons or spin–orbit coupling, but for the values that name the coupling", "program": "dft", "known_error": "In our tests on 150 semiconductors to which it gave 1 to 4 eV, HSE06 missed the measured gap by 0.3 eV on average, and was up to about 1 eV too narrow in ionic ones."}, "notes": ["Coordinates of k are in the reciprocal axes of the conventional cell."], "values": {"band_gap_eV": 2.84, "gap_type": "indirect", "valence_top_at": "Γ", "conduction_bottom_at": "zone-boundary point k = (0, 0.5, 0)", "least_direct_gap_eV": 2.89, "least_direct_gap_at": "zone-boundary point k = (0, 0.5, 0)", "band_gap_with_spin_orbit_eV": 2.84}, "structure": {"cell": {"a": 10.401, "b": 6.456, "c": 17.253, "beta": 117.31}, "sites": [["Li", "4g", 0.1352, 0.0367, 0.2604], ["Ba", "2e", 0, 0.5112, 0.25], ["Ba", "2f", 0.5, 0.8089, 0.25], ["Ba", "4g", 0.1972, 0.3511, 0.1208], ["Ba", "4g", 0.2408, 0.2202, 0.4843], ["Ba", "4g", 0.3465, 0.2717, 0.9251], ["Mo", "4g", 0.019, 0.1695, 0.5985], ["Mo", "4g", 0.4526, 0.2726, 0.3461], ["N", "2a", 0, 0, 0], ["N", "2f", 0.5, 0.2582, 0.25], ["N", "4g", 0.0682, 0.0268, 0.8473], ["N", "4g", 0.0743, 0.4217, 0.934], ["N", "4g", 0.2079, 0.2185, 0.6758], ["N", "4g", 0.2565, 0.3145, 0.307], ["N", "4g", 0.444, 0.4878, 0.0831], ["N", "4g", 0.4807, 0.0333, 0.0908]], "relaxed_in": "r²SCAN", "starting_structure": "a measured one from the Crystallography Open Database"}, "ground_state": {"method": "r²SCAN", "program": "dft", "energy_above_hull_meV_per_atom": 0, "band_gap_eV": 2.19, "magnetic_order": "none"}, "notes_on_the_results": {"notes": ["Spin–orbit coupling doesn't change the gap in r²SCAN on this structure, and so is taken not to change HSE06's."]}, "run_times": {"this_property": ["HSE06 single point with band energies (56 atoms, 9 k-points, bands at 10 k-points): 62 s on 32 vCPUs (AMD EPYC).", "r²SCAN+SOC single point with band energies (56 atoms, 12 k-points, with a search for the band edges over many further k-points): 3.6 min on 16 vCPUs (Intel Xeon).", "Together these used 90 vCPU-minutes.", "Of these, the runs added for a study of the band edges with spin–orbit coupling (methods run: r²SCAN+SOC) used 57 vCPU-minutes.", "A calculation may also rest on runs that weren't added for it."]}}